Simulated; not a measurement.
{"formula": "Ba2Cu6P5", "space_group": "I4/mmm", "property": "relaxed structure and formation energy", "method": {"name": "r²SCAN", "program": "dft", "known_error": "On compounds other than oxides and halides in our tests, it missed measured formation enthalpies by 0.06 eV per atom and volumes by 1.6% on average. Its competing phases and elements may have used any of our builds. Put on one zero, their energies agreed within 0.13 meV per atom in nine of ten, but about one magnetic run in fifty ended in another state."}, "notes": ["A learned potential took the relaxation's first steps, and DFT finished it. No distortion of lower symmetry was looked for, except any that an order of spins or orbitals brings, so the crystal may be unstable against one.", "The hull is built from a list of measured and predicted phases of these elements, in the same method. Most of those were relaxed by a learned potential and then loosely by DFT, which in a few left the potential's cell as it was.", "In our tests the cohesive energies of 22 transition metals missed by 0.4 eV per atom on average, and a compound carries its elements' errors in proportion.", "The states at the Fermi level are averaged over about 0.1 eV.", "A label such as Cu1 counts that element's sites, in the structure's order.", "The formation energy is relative to bcc Ba, fcc Cu and black P (measured enthalpies usually start from red P or else from white P, which lies higher)."], "structure": {"cell": {"a": 3.96, "c": 29.803}, "sites": [["Ba", "4e", 0, 0, 0.1475], ["Cu", "4d", 0, 0.5, 0.25], ["Cu", "8g", 0, 0.5, 0.0453], ["P", "2a", 0, 0, 0], ["P", "4e", 0, 0, 0.2913], ["P", "4e", 0, 0, 0.4148]], "relaxed_in": "r²SCAN", "before_relaxation": {"source": "a calculated one, made by putting other elements into a structure from the Materials Project or the Crystallography Open Database and relaxing it with the learned potential PET-OMat", "space_group": "I4/mmm", "cell": {"a": 3.993, "c": 29.595}, "sites": [["Ba", "4e", 0, 0, 0.1477], ["Cu", "4d", 0, 0.5, 0.25], ["Cu", "8g", 0, 0.5, 0.046], ["P", "2a", 0, 0, 0], ["P", "4e", 0, 0, 0.292], ["P", "4e", 0, 0, 0.4135]]}}, "values": {"formation_energy_eV_per_atom": -0.524, "energy_above_hull_meV_per_atom": 30, "cohesive_energy_eV_per_atom": 3.94, "band_gap_eV": 0.0, "states_at_fermi_level_per_eV_per_atom": 0.45, "unenhanced_sommerfeld_coefficient_mJ_per_K2_per_mol_of_atoms": 1.06, "density_g_per_cm3": 5.76, "volume_Å3_per_atom": 17.98, "magnetic_order": "none", "dimensions_of_bonding": 3, "is_polar": false, "nearest_neighbours_Å": {"Cu–P": 2.31, "Ba–P": 3.34}, "neighbours": {"Ba": "8 P (4 at 3.34 and 4 at 3.36 Å) [BaP₈ cube]", "Cu1": "4 P at 2.33 Å and 4 Cu at 2.80 Å [CuP₄ tetrahedron, angles 106 to 116°]", "Cu2": "4 P (2 at 2.31 and 2 at 2.40 Å) and 5 Cu (1 at 2.70 and 4 at 2.80 Å) [CuP₄ tetrahedron, angles 107 to 118°]", "P1": "8 Cu at 2.40 Å", "P2": "4 Cu at 2.33 Å and 4 Ba at 3.34 Å", "P3": "4 Cu at 2.31 Å and 4 Ba at 3.36 Å"}, "shortest_distances_of_other_pairs_Å": {"Ba–Cu": 3.63, "Ba–Ba": 3.96}, "lowest_mixture_of_other_formulas": [{"formula": "Ba2Cu3P4", "space_group": "Ibam", "share_of_atoms": 0.519, "formation_energy_eV_per_atom": -0.73, "structure_is_from": "the Materials Project"}, {"formula": "BaCu8P4", "space_group": "I4/m", "share_of_atoms": 0.458, "formation_energy_eV_per_atom": -0.355, "structure_is_from": "the Materials Project"}, {"formula": "BaCu2P4", "space_group": "Fddd", "share_of_atoms": 0.022, "formation_energy_eV_per_atom": -0.583, "structure_is_from": "the Materials Project"}], "energy_above_that_mixture_meV_per_atom": 30}, "notes_on_the_results": {"notes": ["Through its 8 P, Ba shares faces with 4 Ba, edges with 4 Ba and 8 Cu, and corners with 16 Cu. Through its 4 P, Cu1 shares edges with 4 Ba and 4 Cu, and corners with 8 Ba and 4 Cu (Cu–P–Cu 116°). Through its 4 P, Cu2 shares edges with 2 Ba and 5 Cu, and corners with 4 Ba and 10 Cu (Cu–P–Cu 108 to 180°).", "Another structure of this formula, one built by analogy with a form of Sr₂Cu₆P₅, in space group I4/mmm too but with its atoms arranged differently, lies 56 meV per atom above the crystal.", "No lower state came from starting with parallel spins."]}, "run_times": {"relaxation_and_ground_state": ["The learned potential PET-MAD, first guess at the structure, which DFT may not use (13 atoms): 17 s on 4 vCPUs (Intel Xeon).", "r²SCAN single point, 5 runs (13 atoms): from 14 s (49 k-points, spin-polarised) to 29 s (400 k-points) on 4 vCPUs (AMD EPYC), summing to 1.7 min.", "r²SCAN relaxation (13 atoms, 200 k-points, 4 steps): 10 s on 16 vCPUs (AMD EPYC).", "r²SCAN single point with band energies (13 atoms, 200 k-points, bands at 119 k-points): 15 s on 16 vCPUs (AMD EPYC).", "Together these used 15 vCPU-minutes."]}}